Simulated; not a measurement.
{"formula": "RbTi2(PO4)3", "space_group": "R-3c", "property": "the elastic constants, and the bulk, shear and Young's moduli", "method": {"name": "small strains, starting from the crystal as relaxed in BEEF-vdW", "program": "VASP 6.6.1", "run_in": "BEEF-vdW", "as_run": ["VASP strained the relaxed crystal, in BEEF-vdW."], "in_general": "The cell is strained slightly along each independent direction, its atoms are relaxed, and the elastic constants are read from the stresses, in the ground state's own method and magnetic order. The moduli are Hill's means for a dense polycrystal at 0 K. They say how a perfect crystal gives at first, and nothing of when it yields or breaks. Our DFT code, VASP or ABINIT gives the forces and stresses, and our own scripts fit the constants to them. Outside our DFT code they also relax the atoms, and they correct VASP's stress for its cutoff."}, "notes": ["VASP strained the relaxed crystal, in BEEF-vdW."], "values": {"bulk_modulus_in_GPa": 113, "shear_modulus_in_GPa": 57, "Young's_modulus_in_GPa": 146}, "structure": {"cell": {"a": 8.417, "c": 23.908}, "sites": [["Rb", "6b", 0, 0, 0], ["Ti", "12c", 0, 0, 0.1514], ["P", "18e", 0.2797, 0, 0.25], ["O", "36f", 0.0314, 0.2016, 0.898], ["O", "36f", 0.0651, 0.2123, 0.1996]], "relaxed_in": "BEEF-vdW", "starting_structure": "a measured one from the Crystallography Open Database"}, "notes_on_the_results": {"notes": ["Elastic constants in GPa (atoms relaxed under strains of about 1%, x along a and y in the plane of a and b): C₁₁ = 161, C₁₂ = 64.2, C₁₃ = 93.0, C₃₃ = 213, C₄₄ = 76.1, C₁₄ = −8.3.", "A polycrystal, by Hill's mean: bulk modulus 113 GPa, shear modulus 57.0 GPa, Young's modulus 146 GPa, Poisson's ratio 0.28."]}, "run_times": {"this_calculation": ["The learned potential PET-OMat, finite-difference Hessian to precondition DFT's relaxation, 5 runs (36 atoms): 12 to 14 s each on 4 vCPUs (AMD EPYC), summing to 67 s.", "VASP, BEEF-vdW relaxation in a fixed cell for the elastic constants, 5 runs (36 atoms, 50 k-points): from 6.2 min (2 steps) to 21 min (4 steps) on 32 vCPUs, summing to 75 min.", "Together these used 40 vCPU-hours."]}}